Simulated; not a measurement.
{"formula": "YNi2Al", "space_group": "Pmmn", "property": "Bader charges", "method": {"name": "r²SCAN, with Bader's analysis of the density", "program": "our DFT code", "known_error": "In our tests on over 100 crystals, our DFT code's and VASP's mean charges of an element differed by 0.01 e in the median, and by about 0.3 e at most, in perchlorates, where our DFT code's match a calculation with all the electrons."}, "notes": ["A Bader charge is not an oxidation state: in a salt it's usually smaller, and in an alloy it also counts how the atoms share the space.", "Our own script averages the atoms' charges, and gives any maximum of the density on a bond between two like atoms of a non-metal or metalloid to those atoms.", "Electrons between the atoms, as in an electride, count as an atom's unless the density has a maximum there."], "caution": "The crystal's structure or ground state is in some doubt; see the notes after the results.", "structure": {"origin_choice": 2, "cell": {"a": 4.126, "b": 6.331, "c": 5.111}, "sites": [["Y", "2a", 0.25, 0.25, 0.1524], ["Ni", "4e", 0.25, 0.0521, 0.6369], ["Al", "2b", 0.25, 0.75, 0.3448]], "relaxed_in": "r²SCAN", "starting_structure": "a calculated one from the Alexandria database"}, "values": {"mean_charges_e": {"Y": 1.67, "Ni": -1.56, "Al": 1.45}, "mean_basin_volumes_Å3": {"Y": 15.8, "Ni": 20.5, "Al": 9.9}}, "ground_state": {"method": "r²SCAN", "program": "our DFT code", "energy_above_hull_meV_per_atom": 37, "magnetic_order": "none"}, "notes_on_the_results": {"notes": ["The remaining notes are on the crystal's structure and ground state.", "Another structure of this formula, one built by analogy with a form of YPd₂Al, in space group P6_3/mmc, lies 32 meV per atom below the crystal."]}, "run_times": {"this_property": ["Our DFT code, r²SCAN single point with Bader charges (8 atoms, 648 k-points): 52 s on 4 vCPUs (Intel Xeon)."]}}